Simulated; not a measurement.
{"formula": "Sr9Cu2Zn4O14", "space_group": "C2/m", "property": "point defect", "of": {"defect": "Li on Sr's site", "site": ["Sr", "4i", 0.1934, 0, 0.0703]}, "method": {"name": "HSE06 supercell at one k-point, with the atoms held where r²SCAN left them after a search in PBEsol, and corrected for its size", "program": "VASP 6.6.1, with our DFT code for the band gap and the permittivities, and pydefect 0.10.1 for the correction", "known_error": "Only two deep acceptors' levels were checked, which were 0.06 and 0.13 eV deeper than measured; it binds localised holes less deeply than our study in r²SCAN, by up to 2 eV in the widest gaps."}, "notes": ["Only the nearest neighbours are listed, so longer bonds may be left out.", "The remaining notes are on the crystal's structure and ground state.", "r²SCAN binds monovalent Cu in oxides too weakly against divalent Cu and the metal, by about 0.1 eV for each Cu atom in our test against measurement. So it makes Cu₂O unstable against CuO and Cu, though the real one is stable.", "r²SCAN puts Cu's and Ag's filled d levels too high, so such a compound's gap is typically 0.8 to 1.5 eV too narrow, and can close."], "caution": "Some of these results are doubtful; see the notes after them.", "structure": {"cell": {"a": 22.109, "b": 3.614, "c": 11.298, "beta": 98.62}, "sites": [["Sr", "2a", 0, 0, 0], ["Sr", "4i", 0.0096, 0, 0.3087], ["Sr", "4i", 0.1866, 0, 0.3977], ["Sr", "4i", 0.1862, 0, 0.7251], ["Sr", "4i", 0.1934, 0, 0.0703], ["Cu", "4i", 0.3933, 0, 0.1238], ["Zn", "4i", 0.3899, 0, 0.7972], ["Zn", "4i", 0.3975, 0, 0.4616], ["O", "4i", 0.0811, 0, 0.5906], ["O", "4i", 0.0936, 0, 0.1437], ["O", "4i", 0.2974, 0, 0.7689], ["O", "4i", 0.3033, 0, 0.4297], ["O", "4i", 0.3095, 0, 0.0986], ["O", "4i", 0.4114, 0, 0.6355], ["O", "4i", 0.4748, 0, 0.1497]], "relaxed_in": "r²SCAN", "starting_structure": "a measured one from the Crystallography Open Database"}, "values": {"host_band_gap_eV": 3.63, "stable_charges": [0, -1], "further_charges_may_be_stable": true, "transition_levels": [{"charges": "0/-1", "above_valence_band_eV": 0.79, "below_conduction_band_eV": 2.84}]}, "ground_state": {"method": "r²SCAN", "program": "our DFT code", "energy_above_hull_meV_per_atom": 2, "magnetic_order": "none"}, "notes_on_the_results": {"notes": ["Charges from +1 to −1 were calculated, in a supercell of 87 atoms whose images lie 10.8 Å apart. There, at one mean-value k-point, away from Γ, VASP relaxed twelve defect structures with PBEsol, and then, with r²SCAN, the best at each charge that the defect held. A relaxation stops, often at its first step in the second functional, once it is predicted to gain under 4 meV more in the first or 8 meV in the second, and that gain is counted. One that runs out of steps may have up to 50 meV left. The size correction (after Kumagai and Oba) uses a static permittivity of 12.0 to 13.2 by axis. Of three sites it is on the one that is lowest at a charge of −1, by 0.09 and 0.35 eV in PBEsol. Its other charges were started only there, and on another site its levels may differ. Of the five sites that Sr has, only three were calculated.", "VASP then ran HSE06 on two of the defect's structures and on the perfect cell, with the atoms held. Those are the states that were stable in r²SCAN or might become so, and the hybrid hasn't tested any other charge. The valence-band top is the perfect cell's highest level, moved by r²SCAN's step from its k-point to the true top, and the gap of 3.6 eV is HSE06's by our DFT code.", "As the Fermi level rises through the gap, the defect's charge goes from 0 to −1. (0/−1) lies 0.79 eV above the valence-band top and 2.84 eV below the conduction-band bottom. No positive state was found to be stable in the gap (but no starting structure put a second hole into the first one's distortion).", "Counting from the valence-band top, the study from r²SCAN's energies, in the same gap, has (0/−1) at 1.14 eV. That study's energy at a charge of 0 isn't plain r²SCAN's, whose self-interaction tends to spread a carrier. The trapped hole's energy is taken from its orbital, as calculated in the same structure without that carrier.", "At a charge of −1, it has 3 O at 2.00 to 2.08 Å, where Sr had 6 O at 2.47 to 2.62 Å (of which 3 O are now 2.88 to 3.37 Å away), and lies 0.7 Å off the site. At a charge of 0, with one unpaired electron and 78% of the atoms' spin on one Cu and one O, it has 3 O at 2.02 to 2.06 Å, where Sr had 6 O at 2.47 to 2.62 Å (of which 3 O are now 2.81 to 3.36 Å away), and lies 0.8 Å off the site.", "With self-interaction taken out, the study in r²SCAN traps a hole 1.14 eV from the valence-band top, at a charge of 0. Methods can differ by half an eV or more on such a carrier, even on one structure.", "HSE06 often makes so wide a gap too narrow, by a few tenths of an eV or, in the widest, by over 2 eV, so levels may lie further from one edge or both than is given, and one just inside the true gap may be missed."]}, "run_times": {"this_property": ["Our DFT code, r²SCAN single point (29 atoms, 40 k-points): 28 s on 4 vCPUs (AMD EPYC).", "Our DFT code, HSE06 single point with band energies (29 atoms, 40 k-points, bands at 2 k-points): 4.3 min on 32 vCPUs (AMD EPYC).", "Our DFT code, r²SCAN single point with band energies (29 atoms, 60 k-points, bands at 4 k-points): 11 s on 16 vCPUs (AMD EPYC).", "Our DFT code, r²SCAN DFPT Γ-point phonons, permittivity and Born charges with their ground state (29 atoms, 40 k-points, further k-points of its own for the field's response): 3.1 min on 16 vCPUs (AMD EPYC).", "pydefect, finite-size charge corrections, 21 runs: 2 to 4 s each on 4 vCPUs, summing to 54 s.", "Its runs, timed or not, include those on the perfect crystal, and the semilocal search for the defect's structures."]}}